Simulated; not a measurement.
{"formula": "Al2Si4O11", "space_group": "P-1", "property": "point defect", "of": {"defect": "Si on Al's site"}, "method": {"name": "HSE06 supercell at one k-point, with the atoms held where r²SCAN+rVV10 left them after a search in PBEsol, and corrected for its size", "program": "VASP 6.6.1, with our DFT code for the band gap and the permittivities, and pydefect 0.10.1 for the correction", "known_error": "This sort of defect wasn't checked systematically, but donors' levels deeper than 0.1 eV were 0.3 eV from measured ones on average, and anion vacancies' 0.5 eV."}, "notes": ["Charges from +1 to −1 were calculated, in a supercell of 68 atoms whose images lie 10.4 Å apart. There, at one mean-value k-point, away from Γ, VASP relaxed ten defect structures with PBEsol, and then, with r²SCAN+rVV10, the best at each charge that the defect held. A relaxation stops, often at its first step in the second functional, once it is predicted to gain under 4 meV more in the first or 8 meV in the second, and that gain is counted. One that runs out of steps may have up to 50 meV left. The size correction (after Kumagai and Oba) uses a static permittivity of 4.1 to 5.8 by axis.", "Only the nearest neighbours are listed, so longer bonds may be left out.", "The remaining notes are on the crystal's structure and ground state.", "The gap in r²SCAN+rVV10 is typically 20 to 30% too narrow, by our tests."], "caution": "Some of these results are doubtful; see the notes after them.", "values": {"host_band_gap_eV": 6.12, "stable_charges": null, "transition_levels": [{"charges": "+1/-1", "above_valence_band_eV": null, "below_conduction_band_eV": null}]}, "structure": {"cell": {"a": 5.182, "b": 5.189, "c": 9.364, "alpha": 85.86, "beta": 79.27, "gamma": 61.36}, "sites": [["Al", "2i", 0.1879, 0.1873, -0.0002], ["Si", "2i", 0.2324, 0.5103, 0.7021], ["Si", "2i", 0.4129, 0.137, 0.2993], ["O", "1a", 0, 0, 0], ["O", "2i", 0.0613, 0.2812, 0.3687], ["O", "2i", 0.1163, 0.4895, 0.8749], ["O", "2i", 0.3998, 0.1813, 0.6319], ["O", "2i", 0.461, 0.6432, 0.6755], ["O", "2i", 0.449, 0.0757, 0.1259]], "relaxed_in": "r²SCAN+rVV10", "starting_structure": "a measured one from the Crystallography Open Database"}, "ground_state": {"method": "r²SCAN+rVV10", "program": "our DFT code", "energy_above_hull_meV_per_atom": 56, "magnetic_order": "none"}, "notes_on_the_results": {"notes": ["VASP then ran HSE06 on three of the defect's structures and on the perfect cell, with the atoms held. Those are the states that were stable in r²SCAN or might become so, and the hybrid hasn't tested any other charge. The valence-band top is the perfect cell's highest level, moved by r²SCAN's step from its k-point to the true top, and the gap of 6.1 eV is HSE06's by our DFT code.", "As the Fermi level rises through the gap, the defect's charge seems to go from +1 to −1. (+1/−1) isn't settled: at a charge of 0, the study in r²SCAN, with self-interaction taken out, traps its electron, and the hybrid binds it less than that study does, and by under 0.6 eV if at all, on a structure from that study. Whatever that state's energy, the charges +1 and −1 cross 5.23 eV above the valence-band top and 0.89 eV below the conduction-band bottom, so the donor level is at least that deep. The charge of −1 may not be stable at all, since the state at a charge of 0 may lie lower.", "Counting from the valence-band top, the study from r²SCAN+rVV10's energies, in the same gap, has (+1/0) at 4.88 eV; (0/−1) unsettled at 5.37 eV. That study's energy at a charge of 0 isn't plain r²SCAN's, whose self-interaction tends to spread a carrier. The trapped electron's energy is taken from its orbital, as calculated in the same structure without that carrier. Not all of that study's levels are settled.", "At a charge of +1, it has 5 O at 1.58 to 1.86 Å, where Al had 5 O at 1.67 to 1.93 Å. At a charge of −1, it has 3 O at 1.66 to 1.99 Å, where Al had 5 O at 1.67 to 1.93 Å (of which 2 O are now 2.24 to 2.35 Å away), and lies 0.6 Å off the site, and one O atom has moved 1.3 Å off its site.", "With self-interaction taken out, the study in r²SCAN traps an electron 1.24 eV from the conduction-band bottom, at a charge of 0. Methods can differ by half an eV or more on such a carrier, even on one structure.", "These further numbers aren't settled. A state at a charge of 0 isn't counted, since a carrier is bound less than in r²SCAN with its self-interaction taken out. If it is counted, then by HSE06's own states, at +1, 0 and −1, the metastable (+1/0) lies 0.31 eV below the conduction-band bottom.", "HSE06 often makes so wide a gap too narrow, by a few tenths of an eV or, in the widest, by over 2 eV, so levels may lie further from one edge or both than is given, and one just inside the true gap may be missed."]}, "run_times": {"this_property": ["Our DFT code, r²SCAN single point (17 atoms, 60 k-points): 8 s on 4 vCPUs (AMD EPYC).", "Our DFT code, r²SCAN single point (17 atoms, 196 k-points): 7 s on 16 vCPUs (AMD EPYC).", "Our DFT code, r²SCAN single point with band energies, 2 runs (17 atoms): 7 s (60 k-points, bands at 132 k-points) and 7 s (108 k-points, bands at 4 k-points) on 16 vCPUs (AMD EPYC).", "Our DFT code, r²SCAN single point with band energies (17 atoms, 60 k-points, bands at 7 k-points): 7 s on 4 vCPUs (AMD EPYC).", "Our DFT code, HSE06 single point with band energies (17 atoms, 30 k-points, bands at 1 k-point): 54 s on 16 vCPUs (AMD EPYC).", "Our DFT code, r²SCAN DFPT Γ-point phonons, permittivity and Born charges with their ground state (17 atoms, 60 k-points, further k-points of its own for the field's response): 27 s on 16 vCPUs (AMD EPYC).", "pydefect, finite-size charge corrections, 18 runs: 2 to 3 s each on 4 vCPUs, summing to 44 s.", "Its runs, timed or not, include those on the perfect crystal, and the semilocal search for the defect's structures."]}}